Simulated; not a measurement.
{"formula": "TaCuAu", "space_group": "P-6m2", "property": "Mössbauer parameters", "of": {"nucleus": "197Au"}, "method": {"name": "r²SCAN", "program": "dft", "known_error": "Those of linear gold(I) were 11 to 38% too small, and those of square-planar gold(III) up to 1.9 mm/s off, most of all where the measured one is near zero."}, "notes": ["Spin–orbit coupling is left out, which can move the gradients at and beside Ta and Au. In our tests it moved some heavy elements' by next to nothing, and Bi's in Bi₂Se₃ by over half.", "The line was fitted to shifts from −1.47 to +2.45 mm/s, so one outside that range may be further off."], "values": {"sites": {"Au": {"isomer_shift_mm_per_s": null, "quadrupole_splitting_mm_per_s": 1.48, "Vzz_1e21_V_per_m2": 13.9, "asymmetry": 0, "Vzz_axis": "along c (towards a neighbouring Au)"}}}, "structure": {"cell": {"a": 4.434, "c": 2.706}, "sites": [["Ta", "1a", 0, 0, 0], ["Cu", "1d", "1/3", "2/3", 0.5], ["Au", "1f", "2/3", "1/3", 0.5]], "relaxed_in": "r²SCAN", "starting_structure": "a calculated one from the Alexandria database"}, "ground_state": {"method": "r²SCAN", "program": "dft", "energy_above_hull_meV_per_atom": 85, "magnetic_order": "none"}, "notes_on_the_results": {"notes": ["The parameters are for atoms at rest. Velocities are for the γ ray of 77.3 keV. The splitting has the sign of eQVzz, for the ground level's tabulated quadrupole moment Q of +547 mb (Stone, IAEA, INDC(NDS)-0833, 2021).", "At Au the isomer shift comes out as +3.53 mm/s.", "By Löwdin's projections in the DFT code, Au's d orbitals hold 9.52 electrons, and dxy + dx²−y² − (dxz + dyz)/2 − dz² is −0.03, with z along the axis of Vzz. These counts move charge from anions to cations, so they compare only between sites with like neighbours, and to about 0.03 electron. A positive imbalance makes Vzz more positive, but uneven p orbitals, which aren't counted, often outweigh it.", "The isomer shift is against a source in Pt, from the density at the nucleus by a straight line that is fitted to the measured shifts of 12 sites. It misses those by nearly a fifth of their range, so the shift isn't given as a value."]}, "run_times": {"this_property": ["r²SCAN single point with electric field gradients (3 atoms, 25,625 k-points): 59 s on 4 vCPUs (Intel Xeon).", "r²SCAN single point with electric field gradients on a coarser k-mesh as a check (3 atoms, 10,830 k-points): 44 s on 4 vCPUs (Intel Xeon).", "r²SCAN single point (3 atoms, 5,400 k-points): 29 s on 4 vCPUs (AMD EPYC).", "Together these used 8.8 vCPU-minutes."]}}